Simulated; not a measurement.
{"formula": "LuY7O12", "space_group": "I2_12_12_1", "property": "Seebeck coefficient against doping and temperature", "of": {"carriers": "holes"}, "method": {"name": "Boltzmann equation at a constant relaxation time, on HSE06's bands with spin–orbit coupling, as our own script fitted them to its levels and r²SCAN's", "program": "The DFT code and BoltzTraP2 26.3.1", "known_error": "In our only tests with gaps over 1 eV in r²SCAN, on three oxides and TiCoSb, whose gaps reach 2.2 eV, it fell short of all 14 measured coefficients, typically by a third."}, "notes": ["BoltzTraP2 interpolated the bands from 86 k-points that symmetry leaves distinct, and misses further points near the edges by about 2 meV.", "Each mass is that of one parabolic band with as many holes and the same conductivity or Seebeck coefficient.", "The values without an axis are for grains of all orientations side by side.", "While one sign of carrier conducts, the coefficient depends on how the relaxation time changes with energy, and not on its length. The second set of values has scattering in proportion to the density of states, which in doped crystals missed measurements by more, nearly always falling short, and sometimes had the wrong sign.", "Doping only moves the Fermi level in the static crystal's bands, which is crude at 10²¹ per cm³. Phonon drag and polarons are left out, and whether the crystal can be so doped or so heated isn't calculated.", "The remaining notes are on the crystal's structure and ground state.", "The gap in r²SCAN is typically 20 to 30% too narrow, by our tests."], "caution": "Some of these results are doubtful; see the notes after them.", "values": {"net_doping_per_cm3": [1e+18, 1e+19, 1e+20, 1e+21], "seebeck_coefficient_microvolt_per_K": {"300 K": [712, 514, 317, 124], "600 K": [772, 573, 375, 177], "900 K": [818, 620, 422, 226]}, "seebeck_coefficient_with_scattering_by_density_of_states_microvolt_per_K": {"300 K": [637, 439, 248, 87], "600 K": [729, 531, 334, 141], "900 K": [778, 579, 381, 186]}, "seebeck_coefficient_by_axis_microvolt_per_K": {"a": {"300 K": [700, 502, 305, 110], "600 K": [758, 559, 361, 162], "900 K": [802, 604, 406, 210]}, "b": {"300 K": [712, 513, 317, 127], "600 K": [778, 580, 382, 186], "900 K": [827, 629, 431, 236]}, "c": {"300 K": [738, 540, 343, 146], "600 K": [787, 589, 390, 191], "900 K": [831, 632, 434, 238]}}, "conductivity_over_relaxation_time_1e18_per_ohm_m_s": {"300 K": [0.0068, 0.067, 0.66, 5.6], "600 K": [0.0042, 0.041, 0.41, 3.6], "900 K": [0.0029, 0.029, 0.29, 2.6]}, "conductivity_over_relaxation_time_by_axis_1e18_per_ohm_m_s": {"a": {"300 K": [0.01, 0.1, 0.98, 7.7], "600 K": [0.0056, 0.056, 0.55, 4.6], "900 K": [0.0036, 0.036, 0.36, 3.2]}, "b": {"300 K": [0.0055, 0.055, 0.54, 4.5], "600 K": [0.0035, 0.035, 0.34, 3.0], "900 K": [0.0025, 0.025, 0.25, 2.3]}, "c": {"300 K": [0.0047, 0.047, 0.47, 4.5], "600 K": [0.0034, 0.034, 0.34, 3.1], "900 K": [0.0025, 0.025, 0.25, 2.3]}}, "fermi_level_below_the_valence_band_top_eV": {"300 K": [-0.15, -0.09, -0.03, 0.04], "600 K": [-0.37, -0.25, -0.13, 0.0], "900 K": [-0.6, -0.42, -0.24, -0.06]}, "conductivity_mass_in_electron_masses": {"300 K": [4.2, 4.2, 4.3, 5.1], "600 K": [6.8, 6.8, 6.9, 7.9], "900 K": [9.7, 9.8, 9.8, 11]}, "seebeck_mass_in_electron_masses": {"300 K": [5.4, 5.4, 5.4, 4.7], "600 K": [4.3, 4.3, 4.3, 3.9], "900 K": [4.1, 4.1, 4.1, 4.0]}, "highest_power_factor_over_relaxation_time_1e10_W_per_m_K2_s": {"300 K": 10, "600 K": 11, "900 K": 13}, "doping_at_that_power_factor_per_cm3": {"300 K": 5e+20, "600 K": 8e+20, "900 K": 1e+21}, "seebeck_coefficient_at_that_power_factor_microvolt_per_K": {"300 K": 182, "600 K": 194, "900 K": 226}, "gap_of_these_bands_eV": 5.59}, "structure": {"cell": {"a": 10.577, "b": 10.575, "c": 10.584}, "sites": [["Lu", "4a", 0.033, 0, 0.25], ["Y", "4a", 0.5325, 0, 0.25], ["Y", "4b", 0.25, 0.0313, 0], ["Y", "4b", 0.25, 0.5325, 0], ["Y", "4c", 0, 0.25, 0.4664], ["Y", "4c", 0, 0.25, 0.9685], ["Y", "8d", 0.2485, 0.2502, 0.2491], ["O", "8d", 0.1069, 0.1487, 0.1215], ["O", "8d", 0.1101, 0.3478, 0.6199], ["O", "8d", 0.1181, 0.3929, 0.3466], ["O", "8d", 0.1205, 0.1093, 0.8487], ["O", "8d", 0.1512, 0.1199, 0.3894], ["O", "8d", 0.1518, 0.3796, 0.8912]], "relaxed_in": "r²SCAN", "starting_structure": "a guess, made by putting other elements into another crystal's structure, and relaxing or resizing it with learned potentials"}, "ground_state": {"method": "r²SCAN", "program": "dft", "energy_above_hull_meV_per_atom": 1, "magnetic_order": "none"}, "notes_on_the_results": {"notes": ["The bands are r²SCAN's, corrected by a fit to HSE06's own levels at 47 k-points. Near the edges the fit misses a point that is left out of it by about 17 meV, on average.", "The bands have a gap of 5.59 eV, against a gap of 4.43 eV in r²SCAN with spin–orbit coupling.", "Within 0.3 eV of their top, the valence bands have maxima at a point near k = (0, 0, 0.46) (2 valleys), at a point near k = (0, 0.46, 0) (2 valleys, 0.06 eV lower), at a point near k = (0, 0.02, 0.6) (2 valleys, in one spin–orbit branch, 0.09 eV lower), at Γ (one valley, in one spin–orbit branch, 0.10 eV lower) and further off at other points. Here k is in the reciprocal axes of the conventional cell. Near the valence band's top the fit misses one of HSE06's own levels by 61 meV, so a valley there may be only the fit's, and the holes' masses and coefficients may be well off. Valleys with a barrier of under 15 meV between them count as one. Where the coupling parts the spins, a valley that is named for a point may lie beside it.", "The highest power factor is sought among the dopings of 10¹⁷ to 10²¹ per cm³ that give the coefficient the carriers' own sign, and leave the Fermi level within 0.5 eV of the gap. At 900 K it is still rising at one of those limits."]}, "run_times": {"this_property": ["r²SCAN+SOC single point with band energies, 6 runs (40 atoms, 3×3×3 k-mesh): from 85 s (bands at 5 k-points) to 3.7 min (bands at 29 k-points) on 16 vCPUs (Intel Xeon), summing to 17 min.", "Gaussian-process model of a hybrid's correction to the bands, 4 runs: 2 to 3 s each on 4 vCPUs (AMD EPYC), summing to 9 s.", "HSE06+SOC single point with band energies, 7 runs (40 atoms, 2×2×2 k-mesh, bands at 6 k-points, light settings): 6.5 to 12 min each on 32 vCPUs (Intel Xeon), summing to 59 min.", "BoltzTraP2, band interpolation and Boltzmann transport (40 atoms, 76 bands, 86 irreducible k-points): 15 s on 4 vCPUs (AMD EPYC).", "BoltzTraP2, band interpolation and search for valleys (40 atoms, 76 bands, 86 irreducible k-points): 3 s on 4 vCPUs (AMD EPYC).", "Together these used 36 vCPU-hours."]}}